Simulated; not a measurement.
{"material": "amorphous Si₇₂Zr₂₁Al₇ oxynitride with 72% N", "nominal_atomic_percent": {"Al": 2.86, "N": 42.55, "O": 16.55, "Si": 29.45, "Zr": 8.59}, "how_its_cells_were_made": "The learned potential PET-MAD-S 1.6 cooled 6 melts of about 99 atoms (starting temperature 3600 to 4000 K) at 79 to 88 K/ps, with its pressure corrected to DFT's, to 45% of their starting temperature, and then to 300 K in a few ps. VASP, in r²SCAN+rVV10 without spin, then relaxed each glass's atoms and volume at 0 K. Springs kept the hot anions from pairing. So fast a quench leaves more disorder than a real glass has, and the composition may really crystallise or unmix.", "cell": "Number 1 of 6. One cell's values scatter about the glass's.", "atoms_in_the_cell": {"Al": 3, "N": 43, "O": 16, "Si": 29, "Zr": 9}, "structure": {"method": "A learned potential's quench, last relaxed in r²SCAN+rVV10 by our DFT code.", "cubic_cell_side_angstrom": 10.596, "positions_angstrom": {"Al": [[5.19, 8.33, 2.63], [7.75, 7.29, 3.83], [2.62, 0.98, 8.33]], "N": [[4.9, 8.53, 7.05], [0.74, 2.65, 3.75], [5.52, 5.98, 5.91], [3.71, 9.33, 3.44], [7.98, 0.13, 5.0], [9.55, 2.15, 8.69], [1.2, 3.03, 6.48], [2.88, 4.62, 5.77], [7.85, 5.21, 4.11], [8.26, 5.34, 6.82], [3.58, 7.11, 4.84], [7.56, 8.73, 6.92], [6.32, 2.71, 4.88], [10.01, 0.43, 2.86], [6.5, 3.81, 2.07], [5.34, 6.67, 0.25], [0.03, 0.54, 5.48], [6.28, 6.49, 8.41], [8.08, 8.03, 0.2], [4.33, 0.25, 8.64], [6.33, 9.33, 9.39], [3.6, 7.07, 2.1], [9.39, 7.32, 8.48], [9.06, 9.89, 8.95], [9.8, 6.35, 2.21], [4.73, 4.64, 3.7], [6.23, 8.35, 4.52], [4.61, 4.21, 9.89], [9.23, 8.53, 3.92], [5.44, 0.21, 5.83], [8.1, 0.05, 0.89], [3.48, 6.67, 9.06], [4.74, 9.6, 1.03], [5.72, 1.41, 0.01], [2.53, 0.86, 1.9], [9.81, 5.01, 9.49], [3.02, 3.82, 1.42], [2.63, 10.42, 6.68], [5.02, 1.14, 2.99], [9.24, 3.05, 5.55], [10.19, 3.23, 1.33], [0.15, 0.59, 0.18], [2.32, 1.98, 9.93]], "O": [[1.21, 5.83, 7.55], [6.14, 3.9, 7.55], [10.39, 8.79, 1.43], [0.84, 0.36, 8.2], [2.37, 9.74, 10.39], [8.48, 2.52, 2.94], [3.57, 2.11, 4.96], [1.93, 4.45, 9.54], [6.65, 7.23, 2.33], [6.92, 1.4, 7.95], [1.25, 7.87, 3.48], [7.85, 5.58, 0.5], [1.28, 7.0, 10.17], [3.6, 2.45, 7.55], [10.54, 8.97, 6.78], [10.56, 5.33, 5.37]], "Si": [[6.96, 6.93, 0.69], [5.22, 10.43, 10.09], [9.16, 8.75, 7.67], [6.55, 5.39, 7.12], [4.12, 5.49, 5.02], [7.86, 9.57, 10.16], [3.06, 3.52, 10.34], [1.93, 6.03, 9.01], [4.94, 5.88, 9.39], [10.07, 2.16, 2.66], [6.82, 9.64, 5.57], [0.94, 10.26, 6.65], [10.35, 7.81, 2.83], [5.16, 1.47, 4.67], [9.74, 10.35, 1.33], [6.38, 4.06, 3.8], [2.9, 2.98, 6.21], [9.18, 5.76, 8.17], [5.04, 7.61, 5.6], [9.48, 10.25, 4.33], [6.3, 8.24, 8.05], [10.05, 0.65, 9.14], [4.27, 10.13, 7.0], [1.24, 4.82, 6.27], [0.15, 2.27, 5.33], [1.86, 0.6, 0.36], [3.93, 10.54, 2.31], [2.87, 7.86, 3.48], [8.99, 4.71, 5.39]], "Zr": [[8.69, 4.55, 2.03], [2.69, 2.59, 2.98], [3.3, 7.95, 0.2], [6.75, 1.67, 1.76], [7.72, 1.84, 6.24], [5.44, 2.36, 8.73], [4.67, 5.05, 1.62], [9.78, 6.88, 0.06], [0.05, 3.21, 9.92]]}}, "density": {"method": "The volume that VASP's r²SCAN+rVV10 gave after the learned potential's quench.", "known_error": "It was 4% from the measured density (root mean square) in 45 oxide glasses and dense films.", "g_per_cm3": 3.59}, "thermal_conductivity": {"method": "Calculated by the harmonic theory of Allen and Feldman, in r²SCAN+rVV10 without spin, by our plane-wave PAW DFT code. That relaxed the cell's atoms again at its volume, to 0.003 eV/Å, and found its force constants by perturbation theory, at 500 eV and Γ. They were interpolated to 4×4×4 wavevectors, with the long-ranged forces of the Born charges. A mode's diffusivity sums its couplings to the others by the heat flux, and we gave that sum's delta function a Gaussian's standard deviation of 1.6 meV, which is four spacings of the lower half of the modes. The modes have Bose–Einstein statistics, and the structure is frozen at every temperature. Anharmonicity, the long free paths of sound waves, any electrons' heat and a film's interfaces are left out.", "known_error": "It usually reads low, and it failed its check on films. For about 55 bulk oxide glasses at room temperature, it gave a median 0.8 of the measured value, and 0.65 to 1.1 for eight in ten. About a quarter of those were measured as diffusivities, which we multiplied by our own heat capacities. For 19 oxide and nitride films the median was 0.8 too, but that range was 0.5 to 1.6, and it predicted the changes between one laboratory's films no better than assuming none. In–Zn and In–Ga–Zn oxides read 0.45 to 0.75, and no oxide of Hf or Zr could be checked. Other temperatures are nearly unchecked, and the cold values can be much lower still, as Si₃N₄'s was at 100 K.", "at_300_k_w_per_m_k": 1.06, "along_x_y_and_z_at_300_k_w_per_m_k": [1.18, 1.02, 0.985], "by_temperature_w_per_m_k": {"100 K": 0.417, "150 K": 0.649, "200 K": 0.828, "250 K": 0.961, "300 K": 1.06, "400 K": 1.2, "500 K": 1.28, "600 K": 1.33}}, "dielectric_response": {"method": "Perturbation theory in r²SCAN+rVV10 by our DFT code, on a shifted 2×2×2 mesh, with the ions' part from the harmonic modes at Γ. One soft mode can dominate that part in a cell.", "known_error": "These weren't themselves checked against measurements. In 356 oxide cells both constants were a median 2% above those of a method in VASP, whose static constant erred by about 25% against measured oxides. That one was 1.6 to 1.8 times too high for five of nine films with much La or Zr, and only 0.4 to 0.6 of the four highest measured constants, those of Nb₂O₅, SrTa₂O₆, LaLuO₃ and a bismuth borate.", "electronic_dielectric_constant": 4.37, "static_dielectric_constant": 11.2, "mean_born_charges_e": {"Al": 2.89, "N": -2.57, "O": -2.23, "Si": 3.33, "Zr": 4.56}}, "run_times": ["r²SCAN+rVV10 relaxation, perturbation theory with a field and Allen–Feldman sums in our DFT code (100 atoms): 381 s on 16 vCPUs (AMD EPYC)."]}